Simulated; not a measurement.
{"property": "formation energy and charge levels of a defect in a 2D semiconductor or insulator", "host": "monolayer WSi₂N₄ (MoSi₂N₄ type (α₁))", "formula": "WSi2N4", "defect": "W on a site of Si", "symbol": "W_Si", "series": ["Atoms on a site of Si, in monolayer WSi₂N₄, with what is put in changing", "Monolayers with W on the site of a cation, with the host changing"], "method": "Plane-wave PAW DFT in our DFT code, on a free-standing monolayer that repeats only in its plane, with no symmetry and no vibrations. r²SCAN+rVV10 made 75 rough relaxations in a cell of 112 sites at one k-point, from different sites, remade bonds, random moves and net spins, and from the lowest neutral shapes among 120 relaxations in the learned potential PET-MAD and in another. r²SCAN+rVV10 relaxed the lowest few at each charge in the main cell of 252 sites at Γ, and HSE06, which has no dispersion here, relaxed the lowest few of those, and each charge's shape at the next. r²SCAN+rVV10 also tried HSE06's lowest. rev-vdW-DF2 relaxed only r²SCAN+rVV10's lowest, or failing that HSE06's. Each of these three functionals has its own lattice, which is held. Forces were brought under 0.025 eV/Å. The charges from −2 to +2 were tried. The screened hybrid is a single point on HSE06's structure. It is r²SCAN with a share of exact exchange that follows the sheet's calculated screening, from 11% at short range to 100% at long range. Spin–orbit coupling is only in the values that name it, which are single points with any moment along the normal. Each listed charge's lowest state in the main cell was tested by our DFT code's search for lower electronic states. A charged cell is corrected to a lone defect by our own form of the dielectric-slab correction (after Komsa and others, Phys. Rev. X 4, 031044), with r²SCAN+rVV10's static polarisabilities and the far atoms' potentials.", "lab_check_and_known_error": "This kind missed its lab check for levels, sites and ionisation energies, and passed it for the type of doping. The levels were measured by tunnelling in Mo and W dichalcogenides on substrates, while these sheets are free, and are themselves uncertain by 0.1 to 0.35 eV. With spin–orbit shifts added, HSE06's one-electron levels missed 21 measured depths by 0.30 eV on average (14% of the gap, against a mark of 10%), mostly by being shallower, and ordered 87% of clearly different pairs rightly. Its charge transition levels missed 12 by 0.29 eV (15%), the screened hybrid's by 0.27 (14%), and both ordered only 55% rightly. HSE06 had the measured type of doping in 24 of 26 cases, and the site, shape or spin in 10 of 14, some of them measured on thicker crystals, and two hosts' ionisation energies missed by 3% on average. Before doubtful measurements were set aside those were 25 of 29, 10 of 15 and, for three hosts, 6%. No formation energy was checked against a measurement. In r²SCAN+rVV10, and mostly in Mo and W dichalcogenides, a cell about twice as large moved formation energies and levels by 0.02 eV on average (under 1% of the mean energy or gap), though a shallow carrier's can move by 0.2. In that functional VASP repeated 49 formation energies to 0.02 eV on average (0.7% of their mean size), and 99 levels to under 0.01 eV (0.3% of the gap). In 59 cases from across this kind, a search with three times the starts found an HSE06 state that was over 0.1 eV lower (4% of a typical gap) at 10 of 195 charges, by up to 0.85 eV, though at none in a Mo or W dichalcogenide.", "definitions": "A defect counts as named while its guests stay near their sites and no other atom leaves its own by most of a bond. Other defects of the same atoms, such as swaps, weren't searched in full. Charge transition levels are thermodynamic, between the lowest shapes and spins found at each charge, and include the weakly screened energy of charging a sheet in vacuum. Of the band gaps, only the screened hybrid's and G₀W₀'s have that energy too, so a level just beyond another method's edge (a negative depth) can be inside a free sheet's gap. The screened hybrid's depths can be a few tenths of an eV too large, as its gap is mostly wider than G₀W₀'s and lacks spin–orbit coupling. A substrate or a dielectric would narrow the gap, and make donors and acceptors shallower. A carrier spreads over the cell if its mean weight on the outer half of the atoms is over 60% of that on all. A charge that is only such a carrier isn't counted, and a method that doesn't hold a charge has no value for its levels. A defect that is positive at mid-gap acts as a donor, and one that is negative as an acceptor, while a neutral one may still be a deep trap. There two charges are given where a level lies within 0.1 eV, and a neutral defect's spread carrier counts as given up. The screening length is 2π times the in-plane polarisability. One-electron levels are Kohn–Sham eigenvalues above that method's valence band, aligned by the far atoms with no charge correction. They're among the ten bands on either side of the last filled one, less those that spread over the cell. Without spin or spin–orbit coupling each holds two electrons. HSE06's solid reservoirs have r²SCAN+rVV10's cells, which are scaled to its own minimum unless they hold layers, chains or molecules. In a limit that is rich in one of the host's elements, the monolayer sets the other's, and no further compound is considered. A method in which the monolayer is unstable against its elements has no such limits. Heights count from the bent sheet, and nearest atoms are in Å from the defect's middle, with z along the normal. Moments are Hirshfeld's. A small v is a vacancy.", "notes": ["W_Si(-2) fits the model of its charge poorly, so its correction is less sure.", "In HSE06 the level to the charge +2 lies well inside the valence band, and isn't listed."], "host_values": {"lattice_constants_Å": {"HSE06": [2.889], "r²SCAN+rVV10": [2.892], "rev-vdW-DF2": [2.907]}, "bonds_in_HSE06_Å": {"Si–N": [1.73, 1.74], "W–N": [2.08]}, "band_gap_eV": {"HSE06": 2.64, "screened hybrid": 3.26, "r²SCAN+rVV10": 2.24, "rev-vdW-DF2": 2.08, "r²SCAN+rVV10 with spin–orbit coupling": 2.23, "G₀W₀ from r²SCAN, on HSE06's structure": 3.07}, "valence_band_from_the_vacuum_eV": {"HSE06": -5.48, "screened hybrid": -5.79, "r²SCAN+rVV10": -5.22, "rev-vdW-DF2": -5.35, "r²SCAN+rVV10 with spin–orbit coupling": -5.22}, "static_screening_length_in_r²SCAN+rVV10_Å": 46.8, "formation_energy_eV_per_formula_unit": {"HSE06": -7.08, "r²SCAN+rVV10": -7.95, "rev-vdW-DF2": -7.24}}, "formation_energy_when_neutral_eV": {"from bcc W and diamond-structure Si": {"HSE06": 5.29, "r²SCAN+rVV10": 5.3, "rev-vdW-DF2": 5.13}}, "charge_with_the_Fermi_level_at_mid_gap": {"HSE06": "0", "screened hybrid": "0", "r²SCAN+rVV10": "0", "rev-vdW-DF2": "0"}, "charges_stable_within_the_gap": {"HSE06": [1, 0, -1], "screened hybrid": [1, 0, -1]}, "charge_transition_levels": [{"transition": "(+1/0)", "from_the_vacuum_eV": {"HSE06": -5.07, "screened hybrid": -5.08, "r²SCAN+rVV10": -5.01, "rev-vdW-DF2": -5.06, "r²SCAN+rVV10 with spin–orbit coupling": -5.0}, "above_the_valence_band_eV": {"HSE06": 0.41, "screened hybrid": 0.71, "r²SCAN+rVV10": 0.21, "rev-vdW-DF2": 0.28, "r²SCAN+rVV10 with spin–orbit coupling": 0.21}, "below_the_conduction_band_eV": {"HSE06": 2.23, "screened hybrid": 2.55, "r²SCAN+rVV10": 2.04, "rev-vdW-DF2": 1.8, "r²SCAN+rVV10 with spin–orbit coupling": 2.01}}, {"transition": "(0/-1)", "from_the_vacuum_eV": {"HSE06": -3.35, "screened hybrid": -3.33, "r²SCAN+rVV10": -3.34, "rev-vdW-DF2": -3.51, "r²SCAN+rVV10 with spin–orbit coupling": -3.35}, "above_the_valence_band_eV": {"HSE06": 2.14, "screened hybrid": 2.46, "r²SCAN+rVV10": 1.87, "rev-vdW-DF2": 1.83, "r²SCAN+rVV10 with spin–orbit coupling": 1.87}, "below_the_conduction_band_eV": {"HSE06": 0.5, "screened hybrid": 0.8, "r²SCAN+rVV10": 0.37, "rev-vdW-DF2": 0.25, "r²SCAN+rVV10 with spin–orbit coupling": 0.36}}, {"transition": "(-1/-2)", "from_the_vacuum_eV": {"HSE06": -2.38, "screened hybrid": -2.33, "r²SCAN+rVV10": -2.4, "rev-vdW-DF2": -2.78, "r²SCAN+rVV10 with spin–orbit coupling": -2.41}, "above_the_valence_band_eV": {"HSE06": 3.11, "screened hybrid": 3.46, "r²SCAN+rVV10": 2.81, "rev-vdW-DF2": 2.57, "r²SCAN+rVV10 with spin–orbit coupling": 2.81}, "below_the_conduction_band_eV": {"HSE06": -0.47, "screened hybrid": -0.21, "r²SCAN+rVV10": -0.57, "rev-vdW-DF2": -0.49, "r²SCAN+rVV10 with spin–orbit coupling": -0.58}}], "agreement_of_the_methods": "HSE06, r²SCAN+rVV10 and rev-vdW-DF2 agree on the sign of the formation energy from the elements, and span 0.17 eV, or 3% of the largest. HSE06, screened hybrid, r²SCAN+rVV10 and rev-vdW-DF2 agree on its charge at mid-gap. From the vacuum, the 4 functionals' (+1/0) levels span 0.07 eV, or 3% of HSE06's gap. From the vacuum, the 4 functionals' (0/-1) levels span 0.18 eV, or 7% of HSE06's gap. From the vacuum, the 4 functionals' (-1/-2) levels span 0.45 eV, or 17% of HSE06's gap.", "states": [{"charge": 1, "method": "HSE06", "net_spin_μB": 1, "structure": "One W lies 0.12 Å outwards from a site of Si, with 4 N at 1.88 (×2) and 1.92 (×2) Å, 6 Si at 2.97 (×4) and 2.99 (×2) Å and 1 W at 3.52 Å.", "largest_moments_μB": ["W 0.68", "N 0.07", "N 0.06"], "Bader_charges_e": ["W +2.34"], "one_electron_levels_in_the_gap_eV": {"HSE06": ["1.27: up, empty, 56% on W, 36% on N, 8% on Si", "1.96 (×2): up, empty, 41% on W, 40% on N, 20% on Si", "1.61: down, empty, 57% on W, 35% on N, 8% on Si", "2.11 (×2): down, empty, 47% on W, 36% on N, 16% on Si", "2.16: down, empty, 45% on W, 38% on N, 17% on Si"], "r²SCAN+rVV10 with spin–orbit coupling": ["0.12: filled", "0.61: empty", "0.98: empty", "1.39: empty", "1.45: empty", "1.57: empty", "1.64: empty", "1.69: empty"]}, "charge_correction_eV": 1.13, "nearest_atoms": ["W 0.00 0.00 3.11", "N 0.00 0.03 1.25", "N 0.00 1.84 3.50", "N 1.60 -0.94 3.58", "N -1.60 -0.93 3.61", "Si -2.97 0.00 3.00", "Si 2.97 0.00 3.00", "Si -1.49 -2.57 2.99", "Si 1.49 -2.58 2.98", "Si 1.50 2.58 2.97", "Si -1.50 2.58 2.97"]}, {"charge": 0, "method": "HSE06", "net_spin_μB": 2, "structure": "One W lies on a site of Si, with 4 N at 1.85 and 1.98 (×3) Å, 6 Si at 2.95 Å and 1 W at 3.46 Å.", "largest_moments_μB": ["W 1.36", "N 0.09", "N 0.09", "N 0.09"], "Bader_charges_e": ["W +2.05"], "one_electron_levels_in_the_gap_eV": {"HSE06": ["0.25 (×2): up, filled, 56% on W, 36% on N, 8% on Si", "2.40 (×2): up, empty, 45% on W, 37% on N, 18% on Si"], "r²SCAN+rVV10 with spin–orbit coupling": ["0.49: filled", "0.56: filled", "1.87 (×2): empty", "2.12 (×2): empty"]}, "nearest_atoms": ["W 0.00 0.00 3.03", "N 0.00 0.00 1.18", "N -1.64 -0.95 3.62", "N 1.64 -0.95 3.62", "N 0.00 1.89 3.62", "Si -1.46 2.56 3.02", "Si -2.95 -0.01 3.02", "Si 1.49 -2.55 3.02", "Si 2.95 -0.01 3.02", "Si 1.47 2.56 3.02", "Si -1.48 -2.55 3.02"]}, {"charge": -1, "method": "HSE06", "net_spin_μB": 3, "structure": "One W lies 0.10 Å outwards and 0.17 Å sideways from a site of Si, with 4 N at 1.91, 1.98 (×2) and 2.11 Å, 6 Si at 2.73 (×2), 2.97 (×2) and 3.06 (×2) Å and 3 W at 3.46 and 3.56 (×2) Å.", "largest_moments_μB": ["W 1.79", "N 0.14", "Si 0.13", "Si 0.13", "N 0.11", "N 0.11", "W 0.09"], "Bader_charges_e": ["W +1.77"], "one_electron_levels_in_the_gap_eV": {"HSE06": ["0.57: up, filled, 55% on W, 34% on N, 11% on Si", "0.61: up, filled, 56% on W, 34% on N, 10% on Si", "1.00: up, filled, 44% on W, 37% on N, 19% on Si"], "r²SCAN+rVV10 with spin–orbit coupling": ["0.71: filled", "0.88: filled", "1.06: filled", "2.14: empty"]}, "charge_correction_eV": 1.14, "nearest_atoms": ["W 0.00 0.00 3.11", "N -0.14 -0.08 1.21", "N -0.20 1.87 3.71", "N 1.52 -1.11 3.71", "N -1.78 -1.03 3.60", "Si 2.73 -0.07 3.03", "Si 1.30 2.40 3.03", "Si -3.06 -0.11 3.02", "Si -1.62 -2.60 3.02", "Si -1.63 2.48 3.05", "Si 1.33 -2.65 3.05"], "next_states_found": [{"higher_by_eV": {"HSE06": 0.26}, "net_spin_μB": 1, "structure": "One W lies 0.15 Å sideways from a site of Si, with 4 N at 1.85, 1.99 (×2) and 2.11 Å, 6 Si at 2.71 (×2), 2.97 (×2) and 3.04 (×2) Å and 3 W at 3.38 and 3.48 (×2) Å."}]}, {"charge": -2, "method": "HSE06", "net_spin_μB": 2, "structure": "One W lies 0.10 Å outwards and 0.24 Å sideways from a site of Si, with 4 N at 1.92, 1.98 (×2) and 2.21 Å, 6 Si at 2.53 (×2), 2.97 (×2) and 3.12 (×2) Å and 3 W at 3.45 and 3.58 (×2) Å.", "largest_moments_μB": ["W 1.37", "N 0.08", "W 0.07", "N 0.06", "N 0.06"], "Bader_charges_e": ["W +1.46"], "one_electron_levels_in_the_gap_eV": {"HSE06": ["0.70: up, filled, 38% on N, 34% on W, 28% on Si", "0.96: up, filled, 55% on W, 33% on N, 12% on Si", "1.09: up, filled, 60% on W, 30% on N, 10% on Si", "1.02: down, filled, 38% on N, 35% on Si, 27% on W"], "r²SCAN+rVV10 with spin–orbit coupling": ["0.80: filled", "1.03: filled", "1.17: filled", "1.28: filled"]}, "charge_correction_eV": 4.57, "nearest_atoms": ["W 0.00 0.00 3.12", "N -0.19 -0.11 1.21", "N -0.31 1.84 3.77", "N 1.44 -1.19 3.77", "N -1.86 -1.07 3.65", "Si 2.53 -0.01 3.06", "Si 1.26 2.20 3.06", "Si -3.11 -0.15 3.04", "Si -1.69 -2.62 3.04", "Si -1.70 2.43 3.07", "Si 1.26 -2.69 3.07"], "next_states_found": [{"higher_by_eV": {"HSE06": 0.18}, "net_spin_μB": 4, "structure": "One W lies 0.19 Å outwards and 0.15 Å sideways from a site of Si, with 4 N at 1.99, 2.01 and 2.09 (×2) Å, 6 Si at 2.76 (×2), 2.86 (×2) and 3.06 (×2) Å and 2 W at 3.57 Å."}]}], "run_times": ["r²SCAN+rVV10 single point in our DFT code (112 atoms): 21 s on 4 vCPUs (AMD EPYC).", "r²SCAN+rVV10 rough relaxations of the search, up to eight in turn, in our DFT code, 17 runs (112 atoms): 97 to 9,855 s each on 4 vCPUs (AMD EPYC, Intel Xeon).", "relaxations with a learned potential, and not DFT (112 atoms): 12 s on one shared H100.", "relaxations with the learned potential PET-MAD, and not DFT (112 atoms): 224 s on 16 vCPUs (Intel Xeon).", "r²SCAN+rVV10 single point in our DFT code, 7 runs (252 atoms): 49 to 279 s each on 16 vCPUs (AMD EPYC, Intel Xeon).", "r²SCAN+rVV10 relaxation in our DFT code, 8 runs (252 atoms): 183 to 495 s each on 16 vCPUs (AMD EPYC, AMD EPYC 9755, Intel Xeon, Intel Xeon 6975P-C).", "HSE06 single point in our DFT code (252 atoms): 15 s on one H200.", "HSE06 relaxation in our DFT code, 9 runs (252 atoms): 16 to 54 s each on one H100.", "HSE06 relaxation in our DFT code, 4 runs (252 atoms): 1,290 to 2,216 s each on 16 vCPUs (AMD EPYC 9755).", "HSE06 search for a lower electronic state in our DFT code, 5 runs (252 atoms): 62 to 92 s each on one H100.", "r²SCAN+rVV10 search for a lower electronic state in our DFT code, 5 runs (252 atoms): 330 to 770 s each on 16 vCPUs (AMD EPYC, Intel Xeon).", "screened hybrid single point in our DFT code (252 atoms): 31 s on one H200.", "screened hybrid single point with a search for a lower electronic state in our DFT code, 5 runs (252 atoms): 60 to 176 s each on one H100.", "rev-vdW-DF2 single point in our DFT code (252 atoms): 57 s on 16 vCPUs (AMD EPYC).", "rev-vdW-DF2 relaxation with a search for a lower electronic state in our DFT code, 5 runs (252 atoms): 100 to 1,077 s each on 16 vCPUs (AMD EPYC, Intel Xeon).", "r²SCAN+rVV10 spin–orbit single point in our DFT code (252 atoms): 18 s on one H200.", "r²SCAN+rVV10 spin–orbit single point with a search for a lower electronic state in our DFT code, 5 runs (252 atoms): 25 to 66 s each on one H100."]}